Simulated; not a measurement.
{"formula": "CsBaVS4", "space_group": "Pnma", "property": "lattice thermal conductivity", "of": {"temperature_K": 300}, "method": {"name": "the phonons' Boltzmann equation with three-phonon, four-phonon and isotope scattering, and wave-like tunnelling between branches, on forces from r²SCAN+rVV10", "program": "The DFT code, phono3py 4.13 and FourPhonon 1.3, with our own scripts for the force constants", "known_error": "In our test of r²SCAN near 300 K on 44 crystals that are bonded in three dimensions, it lay typically 13% above single crystals' measured values and 50% above polycrystals', and one in ten was off by a factor of 2."}, "notes": ["The crystal is taken as perfectly ordered, and any mixing of its elements on one kind of site, as in a solid solution, would usually lower the conductivity, and greatly if their masses differ widely.", "The conductivity is a mean over directions, for the perfect lattice as it is at 0 K, whether or not that survives to this temperature.", "The force constants were fitted to the forces in 50 randomly displaced supercells, with Born charges found by perturbation theory with r²SCAN.", "The strongest bonds set the cubic forces' share, which says little of a loosely held atom.", "The carriers' medians are weighted by the heat that each mode carries, and that of the free path needn't be the product of the other two. These medians follow whichever modes still carry the heat, so more scattering can raise them.", "Branches are counted from the lowest at each wavevector.", "The phonons' mesh has 225 wavevectors, and a listed mode's share of the heat is that of all its equivalent wavevectors together. The modes nearest Γ also stand for the longer waves that the mesh misses, so their shares, and those of the lowest frequencies, depend on the mesh. The four-phonon rates are sampled at random, so the lifetime and share of a mode that is scattered mostly that way can be far off.", "Tunnelling between branches is in the conductivity, and is left out of the shares of the heat and of the medians.", "An element's sites are numbered in the order in which the structure lists them.", "Wavevectors q are in the reciprocal axes of the conventional cell.", "The remaining notes are on the crystal's structure and ground state.", "The gap in r²SCAN+rVV10 is typically 20 to 30% too narrow, by our tests."], "values": {"conductivity_W_per_m_K": 0.57, "conductivity_by_axis_W_per_m_K": {"a": 0.48, "b": 0.67, "c": 0.55}, "isotopically_pure_conductivity_W_per_m_K": 0.57, "conductivity_in_100_nm_grains_W_per_m_K": 0.5, "conductivity_by_axis_within_one_100_nm_grain_W_per_m_K": {"a": 0.41, "b": 0.61, "c": 0.47}, "frequency_below_which_heat_is_carried_in_100_nm_grains_cm-1": {"50%": 31, "90%": 98}, "percent_of_heat_by_the_lowest_three_branches_in_100_nm_grains": 58, "lattice_thermal_diffusivity_mm2_per_s": 0.44, "isochoric_heat_capacity_MJ_per_m3_K": 1.3, "heat_carriers": {"median_free_path_nm": 10, "median_speed_km_per_s": 1.7, "median_lifetime_ps": 6.2, "percent_of_heat_capacity_that_carries_half_the_heat": 0.85}, "frequency_below_which_heat_is_carried_cm-1": {"50%": 29, "90%": 85}, "percent_of_heat_by_frequency_cm-1": {"0 to 20": 23, "20 to 40": 46, "40 to 60": 12, "60 to 80": 7, "80 to 100": 3, "100 to 120": 1, "120 to 140": 2, "140 to 160": 1, "over 160": 5}, "percent_of_heat_by_branch": {"1": 21, "2": 19, "3": 24, "4": 4, "5": 2, "6": 1, "7 to 84": 29}, "modes_that_carry_the_most_heat": [{"branch": 3, "at": "q = (1/5, 0, 0)", "equivalent_wavevectors": 2, "frequency_cm-1": 18, "speed_km_per_s": 3.0, "lifetime_ps": 26, "percent_of_heat": 4.2}, {"branch": 3, "at": "q = (0, 0, 1/5)", "equivalent_wavevectors": 2, "frequency_cm-1": 24, "speed_km_per_s": 3.4, "lifetime_ps": 16, "percent_of_heat": 4.2}, {"branch": 3, "at": "q = (1/5, 0, 1/5)", "equivalent_wavevectors": 4, "frequency_cm-1": 31, "speed_km_per_s": 3.2, "lifetime_ps": 9.2, "percent_of_heat": 3.2}, {"branch": 3, "at": "q = (0, 1/9, 1/5)", "equivalent_wavevectors": 4, "frequency_cm-1": 29, "speed_km_per_s": 3.1, "lifetime_ps": 9.3, "percent_of_heat": 3.1}, {"branch": 3, "at": "q = (1/5, 1/9, 0)", "equivalent_wavevectors": 4, "frequency_cm-1": 24, "speed_km_per_s": 3.1, "lifetime_ps": 8.3, "percent_of_heat": 2.5}, {"branch": 3, "at": "q = (0, 1/9, 0)", "equivalent_wavevectors": 2, "frequency_cm-1": 20, "speed_km_per_s": 3.6, "lifetime_ps": 10, "percent_of_heat": 2.3}, {"branch": 2, "at": "q = (0, 1/9, 0)", "equivalent_wavevectors": 2, "frequency_cm-1": 10, "speed_km_per_s": 1.8, "lifetime_ps": 32, "percent_of_heat": 1.7}, {"branch": 2, "at": "q = (1/5, 1/9, 0)", "equivalent_wavevectors": 4, "frequency_cm-1": 16, "speed_km_per_s": 2.0, "lifetime_ps": 14, "percent_of_heat": 1.7}], "heat_capacity_weighted_anharmonic_linewidth_percent_of_frequency": 4.0, "cubic_forces_at_classical_thermal_displacements_percent_of_harmonic": 18, "four_phonon_percent_of_heat_carrying_phonons_scattering": 17, "tunnelling_percent_of_conductivity": 21}, "structure": {"cell": {"a": 11.838, "b": 6.819, "c": 10.017}, "sites": [["Cs", "4c", 0.0657, 0.25, 0.1313], ["Ba", "4c", 0.1524, 0.25, 0.5941], ["V", "4c", 0.3289, 0.25, 0.8802], ["S", "4c", 0.4203, 0.25, 0.0647], ["S", "4c", 0.4395, 0.25, 0.7103], ["S", "8d", 0.2226, -0.0021, 0.8662]], "relaxed_in": "r²SCAN+rVV10", "starting_structure": "a calculated one from the Materials Project"}, "ground_state": {"method": "r²SCAN+rVV10", "program": "dft", "energy_above_hull_meV_per_atom": 0, "magnetic_order": "none"}, "notes_on_the_results": {"notes": ["The conductivity would be 20% higher without four-phonon scattering, and unchanged in the relaxation-time approximation.", "Our own correction for the longest sound waves, which phono3py's mesh samples poorly, gives 12% of the conductivity.", "The grains' walls are taken to scatter every phonon. The conductivity in grains includes 0.12 W/(m K) of tunnelling, which was calculated again with the walls' scattering added to the modes' widths. The values by axis within one grain include tunnelling.", "Tunnelling isn't calculated again for the mean values without four-phonon scattering and with one isotope of each element, but is held at 0.12 W/(m K).", "By the fitted force constants, the lowest optical mode at Γ is 35 cm⁻¹, moving the atoms mostly along b, with 58% of its kinetic energy on Ba, 18% on Cs and 18% on S (13% on S3); and the lowest mode of the waves that double the cell, at q = (1/2, 0, 0), is 20 cm⁻¹, moving the atoms mostly along b, with 35% of its kinetic energy on Ba, 32% on Cs and 24% on S (13% on S3). Under 40 cm⁻¹ the fit can be off by tens of cm⁻¹, and can hide a weak instability. A mode can be low because its atoms are heavy, so these shares needn't show which atom is held most loosely.", "A separate calculation of its harmonic spectrum, by frozen waves, found no imaginary mode at its own wavevectors."]}, "run_times": {"this_property": ["Drawing of randomly displaced supercells: 2 s on 4 vCPUs (AMD EPYC).", "r²SCAN+rVV10 single point, 54 runs: from 16 s (112 atoms, 2 k-points) to 85 s (140 atoms, 2×2×2 k-mesh) on 16 vCPUs, summing to 26 min.", "r²SCAN DFPT permittivity and Born charges with their ground state (28 atoms, 24 k-points, further k-points of its own for the field's response): 52 s on 16 vCPUs (Intel Xeon).", "phono3py and FourPhonon, phonon Boltzmann transport with three-phonon scattering and randomly sampled four-phonon processes, after a fit of force constants to given forces (28 atoms, 225 three-phonon q-points): 6.4 min on 16 vCPUs (AMD EPYC).", "Together these used 8.9 vCPU-hours."]}}